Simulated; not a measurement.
{"film": "amorphous In–Ga–Zn oxide (In:Ga:Zn = 2:3:1)", "defect": "one added H", "series": "Added H atoms in amorphous In–Ga–Zn oxide (In:Ga:Zn = 2:3:1), from site to site", "method": "Plane-wave PAW DFT in our DFT code, at the one k-point (¼, ¼, ¼) and at the film's own fixed lattice. r²SCAN found the structures, with the middle of a smooth cutoff at 330 eV in the searches and then at 540 eV. HSE06, DD-PBE0 and HISS are single points at those structures, at 510 eV. DD-PBE0 has 1/ε∞ = 0.282 of exact exchange, by the film's calculated ε∞, and HISS is a double range-separated hybrid. An even number of electrons was relaxed without spin, and then tested for a lower magnetic state in r²SCAN, but in the hybrids only at saddles with a narrow gap. \"HSE06, relaxed\" is no single point, but has each structure converged again in HSE06. At each charge DFT relaxed starting structures about the site, and for a full shell that stayed there a learned potential proposed more. The lowest form at the site was taken, which needn't be the lowest in the cell. Where hops were searched, it then settled, step by step, into any lower minimum that it reaches with its electrons kept, either over less than 0.2 eV or, if that minimum is no hop away, by a way no higher than its lowest hop. Values are for the settled form unless they say otherwise. H was searched throughout one sphere, of radius 3.5 Å about an O, so its forms lie at different places. At +1 it's a hydroxyl. At −1 it was searched as H⁻ on metal, and separately as a hydroxyl beside two electrons that metals trap within 4.2 Å of the H, and a level takes the lower of those in each method unless it says otherwise. That second search mostly began by drawing two metals together as the O between them made way. It had no learned potential, hops or settling, so how fast its form arises is unknown, and charge 0 wasn't started from it. A hop moves an O or H by over 1.5 Å to another site, or changes what an H is bonded to. It keeps any trapped electrons at every minimum and saddle on its way, and in r²SCAN has a barrier back of at least 0.15 eV. Its barrier is r²SCAN's highest saddle over the start, with no zero-point energy or correction for images. Where it has several, those within 0.1 eV of that one were tested too, and some lower ones, as where its prefactor is large. Its rate adds the waiting time over any of them that lengthens the wait by a quarter or more in some method. An untested one may still be the slowest. A rate is along that one way, and counts no time in any minimum but the start. A hop's end may fall further. A single hop may be undone, so these aren't the activation energies of diffusion. Climbing-image nudged elastic bands (NEBs) ran towards the likeliest neighbouring minima. A saddle was sought at each hump, and any that converged was relaxed down both sides, until saddles, or NEBs with no hump, joined the two ends, or a few rounds had run. The lowest hops found are given, with each sort of end in turn. Rates are from harmonic transition-state theory with quantum modes and no thermal expansion, times Skodje and Truhlar's tunnelling factor for a parabolic barrier. A prefactor is one saddle's rate divided by exp(−barrier/kT), so it includes the zero-point energy, which the barrier leaves out. Every method's rate has r²SCAN's prefactor, in which any other mode within 15 cm⁻¹ of zero counts as 15. The modes are the whole cell's, at the lower cutoff. Structures and charges are r²SCAN's. In, Ga and Zn count as bonded to O within 2.65, 2.35 and 2.5 Å, and to H within 2.45, 2.2 and 2.25. A bond to O is broken or made if it passes that by 0.15 Å on both sides. Coordinates are in Å from the O, the vacant site, the H or the middle of two H.", "film's_making": "The film is modelled by 8 cubic, periodic and stoichiometric cells of 174 atoms, with no surface and no hydrogen of their own. A learned potential cooled each from a melt, at 10 K/ps from 1,900 to 700 K, at no pressure. r²SCAN relaxed the cells to zero pressure, though a cube keeps a shear stress of about 1 GPa, and aged them: it put a vacancy (neutral, and +2) or a proton at each O, or a hydride beside each metal atom, relaxed, undid that and relaxed again, and kept any form that was over 0.04 eV lower with no O–O or metal–metal bond. A wider search can still find lower ones. A sputtered or ALD film isn't made so, and its structure may differ.", "known_errors": "At 34 sites r²SCAN's search was repeated with twice the effort and another seed. Of their 50 lowest barriers, 37 stayed within 0.05 eV. The rest moved by a median of 24%, and three several-fold, mostly as the defect began in another form. At the full cutoff and with opposite finite differences, 12 hops' r²SCAN prefactors moved by 0.08 of a decade (root mean square; 20%), but the harmonic approximation itself wasn't tested. Converged again in cells eight times as large, in r²SCAN at the lower cutoff, 61 barriers moved by 0.10 eV (root mean square; 12% of their mean), and most where the defect rearranges the film widely. Nine more had saddles whose filled level lay over r²SCAN's conduction edge or within 0.3 eV of it, and at least four of those ionised. Even with their electrons kept at the defect, the nine fell by 25% on average (17% in HSE06 at those structures), and two by over 75%. At the same structures, 31 r²SCAN barriers differed in VASP by 0.05 eV (root mean square; 6%). Against the RPA at the same structures, 36 barriers of defects with H were on average 12% lower in r²SCAN, and 7 to 8% in HSE06 and DD-PBE0, while HISS's scattered by 12%. For 24 of bare vacancies, the root mean square difference was 5% in HSE06 and DD-PBE0, 10% in r²SCAN and 14% in HISS. ", "lab_check": "We found no measurement of single hops in a film, or of H⁻'s, so only H⁺'s long-range diffusion was tested. For H⁺ in crystalline In₂O₃, HSE06's diffusivity at 450 °C was 6 times the measured one, within our bar of 30 times, but its activation energy was 44% (0.21 eV) too high, which misses our bar of 25%. In amorphous InGaZnO₄, HSE06's diffusivity (a geometric mean of eight cells) was off from four measured ones by a factor of 12 (from the logarithms' root mean square), within the bar of 30, being about 12 times too low at 100 °C and 19 times too high at 400. Its activation energy was 54% (0.44 eV) over the slope through those four, which misses the bar of 25%, and the other methods' were 46 to 68% over. The search was widened after the first comparison, in which HSE06 had a factor of 14 and 61%. The four are from one study, by way of a later paper's figure, of films rich in H whose ratio we took to be 1:1:1, and don't lie on one line: deuterium's slope up to 200 °C is 0.89 eV, and H's from 300 °C is 1.29. In crystalline ZnO, where we set no bar as measured slopes disagree, HSE06's diffusivity at 300 °C was about 85 times two measured ones, which traps may lower. Models of films' anneals and transistors' drift that were built on like calculations have missed their tests against measurements.", "cell": {"atoms": "In24 Ga36 Zn12 O102", "side_Å": 12.98, "film's_density_g/cm³": 5.81}, "site": "cell 2, site 93, an O that was chosen at random, apart from its cell's others", "charges": [{"charge": "+1", "start": {"hydrogen_is": "a hydroxyl", "hydrogen": [{"nearest_O_Å": 0.979, "next_O_Å": 1.96, "between_those_O_Å": 2.88, "nearest_O's_metals": "Ga at 1.91 Å (5 O), In at 2.16 Å (6 O)", "Bader_charge_e": 0.61}]}, "search": "17 relaxations at neighbouring places, 27 NEBs and 24 saddles", "hops": [{"hop": "the proton moves to another O", "saddles_on_the_way": 1, "H_moves_Å": [1.41], "film's_change": {"furthest_move": "O by 0.57 Å", "move_over_0.5_Å": "1 O", "bonds_made": "1 Ga–O"}, "saddle": {"its_unstable_mode_moves_most": "H", "hydrogen": [{"nearest_O_Å": 1.218, "next_O_Å": 1.3, "between_those_O_Å": 2.51, "nearest_O's_metals": "Ga at 1.89 Å (5 O), In at 2.16 Å (5 O)", "Bader_charge_e": 0.62}], "atoms_within_3.5_Å_of_the_moving_H_xyz": "H 0.00 0.00 0.00; O -0.87 0.81 0.28; O 0.87 -0.92 -0.27; O 0.10 -0.63 2.36; O 2.23 1.11 0.67; Ga -1.31 0.76 2.12; Ga 2.52 -0.02 -0.80; O -1.57 -1.87 -1.09; Ga -2.10 -0.23 -1.68; Ga 1.05 -2.01 1.51; Ga 1.57 0.52 2.31; Ga 0.13 -2.52 -1.35; O -1.50 1.45 -2.24; In -1.56 2.71 -0.47; O 1.96 0.89 -2.41; Zn 1.89 2.80 0.03; O -0.06 1.91 2.92", "imaginary_wavenumber_cm⁻¹": 1129}, "end": {"hydrogen_is": "a hydroxyl", "hydrogen": [{"nearest_O_Å": 0.98, "next_O_Å": 2.07, "between_those_O_Å": 3.05, "nearest_O's_metals": "Ga at 2.00 Å (5 O), Ga at 2.10 Å (5 O), Ga at 2.18 Å (5 O)", "Bader_charge_e": 0.61}]}, "end_over_the_start_eV": {"r²SCAN": 0.04, "HSE06": 0.05, "DD-PBE0": 0.06, "HISS": 0.09, "HSE06, relaxed": 0.04}, "barrier_eV": {"r²SCAN": 0.54, "HSE06": 0.6, "DD-PBE0": 0.64, "HISS": 0.74, "HSE06, relaxed": 0.6}, "barrier's_range_across_methods": {"eV": 0.2, "percent_of_their_mean": 32}, "zero-point_change_eV": -0.16, "rates": {"100 °C": {"prefactor_THz": 16000.0, "log10_of_the_rate_per_second": {"r²SCAN": 8.9, "HSE06": 8.1, "DD-PBE0": 7.6, "HISS": 6.2, "HSE06, relaxed": 8.1}, "range_in_decades": 2.7, "H's_rate_over_D's": 6.2}, "250 °C": {"prefactor_THz": 3000.0, "log10_of_the_rate_per_second": {"r²SCAN": 10.3, "HSE06": 9.7, "DD-PBE0": 9.3, "HISS": 8.3, "HSE06, relaxed": 9.7}, "range_in_decades": 1.9, "H's_rate_over_D's": 3.4}, "400 °C": {"prefactor_THz": 1400.0, "log10_of_the_rate_per_second": {"r²SCAN": 11.1, "HSE06": 10.6, "DD-PBE0": 10.4, "HISS": 9.6, "HSE06, relaxed": 10.7}, "range_in_decades": 1.5, "H's_rate_over_D's": 2.5}}, "notes": ["Its prefactor is unusually large, as the modes are much softer at the saddle. The harmonic rate may be too high."]}, {"hop": "the proton moves to another O", "saddles_on_the_way": 1, "H_moves_Å": [1.52], "film's_change": {"furthest_move": "O by 0.39 Å", "bonds_made": "1 Ga–O"}, "saddle": {"its_unstable_mode_moves_most": "H", "hydrogen": [{"nearest_O_Å": 1.21, "next_O_Å": 1.26, "between_those_O_Å": 2.36, "nearest_O's_metals": "Ga at 1.88 Å (5 O), In at 2.18 Å (6 O)", "Bader_charge_e": 0.62}], "atoms_within_3.5_Å_of_the_moving_H_xyz": "H 0.00 0.00 0.00; O -0.76 0.85 -0.40; O 0.39 -0.65 1.00; Ga -1.18 0.85 1.42; Ga 1.87 0.44 1.51; O -0.95 -1.83 -1.69; O 2.50 0.91 -0.18; Ga 1.52 -2.19 0.68; O 1.99 -1.65 -1.09; O 0.25 1.78 2.17; Ga -1.64 -0.27 -2.33; Zn -2.41 -2.17 -0.37; In -1.24 2.77 -1.30; O -1.87 -0.18 2.82; Ga 3.06 -0.17 -1.62; O -1.11 1.39 -2.98; Ga 0.65 -2.70 -2.08; O -1.55 -2.84 1.28; O 2.84 -1.21 1.62", "imaginary_wavenumber_cm⁻¹": 1111}, "end": {"hydrogen_is": "a hydroxyl", "hydrogen": [{"nearest_O_Å": 0.981, "next_O_Å": 1.95, "between_those_O_Å": 2.64, "nearest_O's_metals": "Ga at 1.98 Å (5 O), Ga at 1.98 Å (5 O), Ga at 2.33 Å (5 O)", "Bader_charge_e": 0.62}]}, "end_over_the_start_eV": {"r²SCAN": 0.26, "HSE06": 0.24, "DD-PBE0": 0.24, "HISS": 0.23, "HSE06, relaxed": 0.24}, "barrier_eV": {"r²SCAN": 0.64, "HSE06": 0.64, "DD-PBE0": 0.65, "HISS": 0.69, "HSE06, relaxed": 0.64}, "barrier's_range_across_methods": {"eV": 0.05, "percent_of_their_mean": 8}, "zero-point_change_eV": -0.11, "rates": {"100 °C": {"prefactor_THz": 430.0, "log10_of_the_rate_per_second": {"r²SCAN": 6.0, "HSE06": 5.9, "DD-PBE0": 5.8, "HISS": 5.3, "HSE06, relaxed": 6.0}, "range_in_decades": 0.7, "H's_rate_over_D's": 5.7}, "250 °C": {"prefactor_THz": 110.0, "log10_of_the_rate_per_second": {"r²SCAN": 7.9, "HSE06": 7.8, "DD-PBE0": 7.7, "HISS": 7.4, "HSE06, relaxed": 7.9}, "range_in_decades": 0.5, "H's_rate_over_D's": 3.2}, "400 °C": {"prefactor_THz": 54.0, "log10_of_the_rate_per_second": {"r²SCAN": 8.9, "HSE06": 8.9, "DD-PBE0": 8.8, "HISS": 8.6, "HSE06, relaxed": 8.9}, "range_in_decades": 0.4, "H's_rate_over_D's": 2.5}}}, {"hop": "the proton moves to another O", "saddles_on_the_way": 2, "H_moves_Å": [3.92], "film's_change": {"furthest_move": "Zn by 0.90 Å", "move_over_0.5_Å": "1 Zn", "bonds_broken": "1 In–O and 1 Zn–O", "bonds_made": "1 Ga–O"}, "saddle": {"its_unstable_mode_moves_most": "H", "hydrogen": [{"nearest_O_Å": 1.137, "next_O_Å": 1.32, "between_those_O_Å": 2.39, "nearest_O's_metals": "Ga at 1.87 Å (4 O), Ga at 1.91 Å (4 O)", "Bader_charge_e": 0.6}], "atoms_within_3.5_Å_of_the_moving_H_xyz": "H 0.00 0.00 0.00; O -0.80 -0.50 -0.63; O 1.22 0.44 0.22; Ga 0.72 -0.71 -1.77; Ga -2.05 0.88 -0.81; Ga 1.28 0.27 2.07; O -0.31 1.42 2.15; In 1.04 2.37 -0.64; O -1.07 2.41 -0.68; O 1.21 0.98 -2.35; O 1.31 -2.31 -1.11; Zn 0.08 -2.90 0.26; O -1.99 -1.57 2.18; O -3.28 0.67 0.54", "imaginary_wavenumber_cm⁻¹": 530}, "end": {"hydrogen_is": "a hydroxyl", "hydrogen": [{"nearest_O_Å": 0.974, "next_O_Å": 2.23, "between_those_O_Å": 3.15, "nearest_O's_metals": "Ga at 1.91 Å (4 O), Ga at 1.96 Å (5 O)", "Bader_charge_e": 0.6}]}, "end_over_the_start_eV": {"r²SCAN": 0.45, "HSE06": 0.43, "DD-PBE0": 0.44, "HISS": 0.46, "HSE06, relaxed": 0.44}, "barrier_eV": {"r²SCAN": 0.78, "HSE06": 0.75, "DD-PBE0": 0.75, "HISS": 0.75, "HSE06, relaxed": 0.75}, "barrier's_range_across_methods": {"eV": 0.04, "percent_of_their_mean": 5}, "zero-point_change_eV": -0.08, "rates": {"100 °C": {"prefactor_THz": 71.0, "log10_of_the_rate_per_second": {"r²SCAN": 3.3, "HSE06": 3.8, "DD-PBE0": 3.7, "HISS": 3.7, "HSE06, relaxed": 3.8}, "range_in_decades": 0.5, "H's_rate_over_D's": 3.1}, "250 °C": {"prefactor_THz": 32.0, "log10_of_the_rate_per_second": {"r²SCAN": 6.0, "HSE06": 6.3, "DD-PBE0": 6.3, "HISS": 6.3, "HSE06, relaxed": 6.3}, "range_in_decades": 0.3, "H's_rate_over_D's": 2.3}, "400 °C": {"prefactor_THz": 21.0, "log10_of_the_rate_per_second": {"r²SCAN": 7.5, "HSE06": 7.7, "DD-PBE0": 7.7, "HISS": 7.7, "HSE06, relaxed": 7.7}, "range_in_decades": 0.3, "H's_rate_over_D's": 1.9}}}]}, {"charge": "−1", "start": {"hydrogen_is": "H on metal", "hydrogen": [{"nearest_O_Å": 2.454, "its_metals": "Ga at 1.61 Å (4 O), Zn at 1.74 Å (3 O)", "Bader_charge_e": -0.45}]}, "search": "22 relaxations at neighbouring places, 12 NEBs and 21 saddles", "ionising": "It can give electrons to the conduction band, as it becomes a hydroxyl. In r²SCAN the lowest such way found has its top 1.18 eV over the start. That is only an upper bound, and has no rate, since the band lies well over its true edge at this k-point. That way is lower than any hop that was found at this charge, so in r²SCAN it would probably ionise first.", "hops": [{"hop": "H moves among the metals", "saddles_on_the_way": 2, "H_moves_Å": [2.46], "film's_change": {"furthest_move": "O by 1.60 Å", "move_over_0.5_Å": "8 O, 2 Ga and 1 Zn", "bonds_broken": "2 In–O and 1 Ga–O", "bonds_made": "1 In–O, 2 Ga–O and 1 Zn–O"}, "saddle": {"its_unstable_mode_moves_most": "H", "hydrogen": [{"nearest_O_Å": 2.361, "its_metals": "In at 1.89 Å (5 O)", "Bader_charge_e": -0.45}], "atoms_within_3.5_Å_of_the_moving_H_xyz": "H 0.00 0.00 0.00; In -0.48 1.04 1.50; Ga 2.02 0.93 -0.04; O -1.36 -1.88 -0.42; O 1.59 0.26 1.81; O 0.77 2.31 0.37; Zn 0.38 -2.05 -1.74; Ga 1.83 -1.57 1.34; O -0.18 -0.24 -2.78; Ga -2.63 -0.68 -0.93; O 0.11 -1.91 2.29; O 1.48 -2.68 -0.07; O -2.63 0.74 1.40; O -2.49 1.06 -1.48; O 2.21 1.09 -1.85; Ga -1.25 -2.57 1.25; Ga -1.17 1.28 -2.76; O 3.38 -0.69 0.16", "imaginary_wavenumber_cm⁻¹": 180}, "end": {"hydrogen_is": "H on metal", "hydrogen": [{"nearest_O_Å": 2.27, "its_metals": "In at 1.83 Å (5 O), Ga at 1.88 Å (4 O)", "Bader_charge_e": -0.46}]}, "end_over_the_start_eV": {"r²SCAN": 0.8, "HSE06": 0.79, "DD-PBE0": 0.79, "HISS": 0.83, "HSE06, relaxed": 0.78}, "barrier_eV": {"r²SCAN": 1.19, "HSE06": 1.18, "DD-PBE0": 1.2, "HISS": 1.32, "HSE06, relaxed": 1.19}, "barrier's_range_across_methods": {"eV": 0.14, "percent_of_their_mean": 11}, "zero-point_change_eV": -0.09, "rates": {"100 °C": {"prefactor_THz": 46.0, "log10_of_the_rate_per_second": {"r²SCAN": -2.4, "HSE06": -2.3, "DD-PBE0": -2.5, "HISS": -4.2, "HSE06, relaxed": -2.4}, "range_in_decades": 1.9, "H's_rate_over_D's": 1.7}, "250 °C": {"prefactor_THz": 27.0, "log10_of_the_rate_per_second": {"r²SCAN": 2.0, "HSE06": 2.0, "DD-PBE0": 1.9, "HISS": 0.7, "HSE06, relaxed": 2.0}, "range_in_decades": 1.3, "H's_rate_over_D's": 1.4}, "400 °C": {"prefactor_THz": 21.0, "log10_of_the_rate_per_second": {"r²SCAN": 4.4, "HSE06": 4.5, "DD-PBE0": 4.3, "HISS": 3.4, "HSE06, relaxed": 4.4}, "range_in_decades": 1.0, "H's_rate_over_D's": 1.3}}}]}], "note_on_the_runs": "A run of rough relaxations has up to four, with the time of all and the steps of the longest.", "run_times": ["rough r²SCAN relaxations of a search, in our DFT code, 11 runs (175 atoms): 159 to 2,493 s each on 4 vCPUs (AMD EPYC, Intel Xeon).", "rough r²SCAN bands, with their saddles and descents, in our DFT code, 30 runs (175 atoms): 241 to 6,529 s each on 8 vCPUs (AMD EPYC, Intel Xeon).", "rough r²SCAN bands, with their saddles and descents, in our DFT code, 9 runs (175 atoms): 769 to 3,946 s each on 4 vCPUs (AMD EPYC, Intel Xeon).", "r²SCAN saddle search and single point, in our DFT code, 5 runs (175 atoms): 257 to 1,756 s each on 8 vCPUs (AMD EPYC, Intel Xeon).", "single points in HSE06, DD-PBE0, HISS, with the search for lower states, in our DFT code, 8 runs (175 atoms): 665 to 1,495 s each on 16 vCPUs (AMD EPYC, Intel Xeon).", "HSE06 saddle search and single point, in our DFT code, 4 runs (175 atoms): 683 to 1,235 s each on 16 vCPUs (AMD EPYC, Intel Xeon).", "r²SCAN relaxation and single point, in our DFT code, 4 runs (175 atoms): 388 to 1,148 s each on 8 vCPUs (Intel Xeon).", "HSE06 relaxation and single point, in our DFT code, 4 runs (175 atoms): 417 to 1,614 s each on 16 vCPUs (AMD EPYC, Intel Xeon).", "the whole cell's rough r²SCAN force constants, by finite differences, in our DFT code (175 atoms): 19,243 s on 4 vCPUs (Intel Xeon).", "the whole cell's rough r²SCAN force constants, by finite differences, in our DFT code, 5 runs (175 atoms): 206 to 259 s each on one H100."]}